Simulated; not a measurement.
{"formula": "BaSrYNbO6", "space_group": "P-1", "property": "refractive index and optical absorption", "method": {"name": "r²SCAN by independent particles, moved to HSE06's gap, without excitons, local fields, phonons or spin–orbit coupling", "program": "dft", "known_error": "In our tests on 54 crystals with direct gaps over 1.2 eV, it missed the refractive index measured below the gap by 3% on average, while Abbe numbers were about a quarter too high, and absorption near the edge was often only half the measured."}, "notes": ["The onsets share the error of HSE06's gap. In our tests on 35 oxides of early transition metals to which it gave over 4 eV, HSE06's gap was always wider than the measured one, mostly an edge of absorption, by 1.0 eV on average.", "The remaining notes are on the crystal's structure and ground state.", "In a wide-gap oxide of Ti, V, Nb, Ta, Mo or W, the gap in r²SCAN is typically 0 to 15% below the measured edge of absorption, by our tests."], "values": {"refractive_index_at_long_wavelengths": 2.03, "electronic_permittivity": 4.13, "refractive_index_at_589_nm": 2.08, "refractive_index_at_589_nm_by_polarisation": {"at 37° from b": 2.07, "at 12° from c": 2.07, "at 35° from a": 2.09}, "birefringence_at_long_wavelengths": 0.016, "birefringence_at_589_nm": 0.017, "abbe_number": 31, "onset_of_direct_absorption_at_1_per_μm_eV": 4.92, "onset_above_band_gap_eV": 0.2, "onset_of_direct_absorption_at_10_per_μm_eV": 5.1, "direct_absorption_at_589_nm_per_μm": 0, "efficiency_of_an_ideal_solar_cell_0.5_μm_thick_by_direct_absorption_percent": 0.0}, "structure": {"cell": {"a": 5.917, "b": 5.917, "c": 8.355, "alpha": 89.8, "beta": 89.9, "gamma": 89.63}, "sites": [["Ba", "2i", 0.0051, 0.5111, 0.2501], ["Sr", "2i", 0.5017, 0.0177, 0.2496], ["Y", "1a", 0, 0, 0], ["Y", "1h", 0.5, 0.5, 0.5], ["Nb", "1b", 0, 0, 0.5], ["Nb", "1e", 0.5, 0.5, 0], ["O", "2i", 0.0631, 0.9779, 0.7351], ["O", "2i", 0.2118, 0.2596, 0.4852], ["O", "2i", 0.2386, 0.2904, 0.0116], ["O", "2i", 0.2621, 0.7925, 0.4565], ["O", "2i", 0.2964, 0.7661, 0.0425], ["O", "2i", 0.4539, 0.5432, 0.7648]], "relaxed_in": "r²SCAN", "starting_structure": "a calculated one from the Alexandria database"}, "ground_state": {"method": "r²SCAN", "program": "dft", "energy_above_hull_meV_per_atom": 13, "magnetic_order": "none"}, "notes_on_the_results": {"notes": ["Every transition is moved up by 1.01 eV, which makes the least direct gap 4.75 eV, as in HSE06. The band gap in HSE06 is 4.72 eV, and without phonons nothing is absorbed between the two.", "The transition across r²SCAN's least direct gap, at Γ, is forbidden or nearly so: its Kane energy 2|p|²/m is under 0.01 eV. The first transition at that point whose mean Kane energy is 1 eV or more lies 0.33 eV higher.", "The polarisations' onsets lie close together: their spread, from where one reaches 1 per μm to where all do, is 0.02 eV.", "Up to 12 eV, the mean ε₂, smoothed, has peaks of 6.5 at 6.2 eV, 5.6 at 9.2 eV and 5.2 at 11.2 eV."]}, "run_times": {"this_property": ["HSE06 single point with band energies (20 atoms, 24 k-points, bands at 5 k-points): 40 s on 16 vCPUs (AMD EPYC).", "r²SCAN single point with independent-particle optics, 2 runs (20 atoms, 60 k-points): 14 s (1 k-point for the optics, 76 empty bands) and 4.3 min (102 empty bands) on 16 vCPUs (AMD EPYC).", "Together these used 84 vCPU-minutes."]}}